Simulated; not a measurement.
{"formula": "BaMn2P2", "space_group": "I4/mmm", "property": "electronic permittivity and Born charges", "method": {"name": "HSE06 perturbation theory, with the ions held, on the structure from r²SCAN, in its magnetic order", "program": "dft", "known_error": "In our tests of HSE06 on 15 magnetic insulators, beside four in which it gave no value or didn't finish, the electronic permittivity was typically 6% from the measured one, and no crystal's mean error was much over 10%, except in two compounds of Eu, whose values were 20 and 51% too high."}, "notes": ["The indices and the reflectance, at normal incidence, hold well below the gap and above the vibrations, and the polarisability is by Clausius and Mossotti's relation. A single permittivity is a mean over directions, and the single index and the reflectance follow from the mean electronic permittivity. The principal indices are listed lowest first, and the birefringence is their spread.", "Tensors have x along a and y in the plane of a and b, and a Born tensor is that of the atom at its site's listed position, with a row for each direction of the field.", "The structure's stability wasn't tested in HSE06.", "The remaining notes are on the crystal's structure and ground state.", "r²SCAN can choose the wrong magnetic order, or give one to a crystal that really has none."], "caution": "Some of these results are doubtful; see the notes after them.", "structure": {"cell": {"a": 4.036, "c": 13.072}, "sites": [["Ba", "2a", 0, 0, 0], ["Mn", "4d", 0, 0.5, 0.25], ["P", "4e", 0, 0, 0.3545]], "relaxed_in": "r²SCAN", "starting_structure": "a calculated one from the Materials Project"}, "values": {"electronic_permittivity": 9.82, "refractive_index": 3.13, "principal_refractive_indices": [3.002, 3.198, 3.198], "birefringence": 0.196, "reflectance_below_the_gap": 0.266, "electronic_polarisability_Å3_per_formula_unit": 19.0, "electronic_permittivity_tensor": [[10.2, 0, 0], [0, 10.2, 0], [0, 0, 9.01]], "born_charges_e": [{"site": "Ba", "mean": 3.23, "tensor": [[2.95, 0, 0], [0, 2.95, 0], [0, 0, 3.78]]}, {"site": "Mn", "mean": 1.09, "tensor": [[1.49, 0, 0], [0, 1.49, 0], [0, 0, 0.3]]}, {"site": "P", "mean": -2.71, "tensor": [[-2.97, 0, 0], [0, -2.97, 0], [0, 0, -2.19]]}]}, "ground_state": {"method": "r²SCAN", "program": "dft", "energy_above_hull_meV_per_atom": 0, "magnetic_order": "antiferromagnetic"}, "notes_on_the_results": {"notes": ["Where the gap without exact exchange is narrow or closed, as it is here, HSE06's electronic permittivity can be far off.", "The remaining notes are on the crystal's structure and ground state.", "Without a U, the gap in r²SCAN of a compound with moments on an open d shell can be several times too narrow."]}, "run_times": {"this_property": ["HSE06 single point (5 atoms, 72 k-points, spin-polarised): 33 s on 16 vCPUs (AMD EPYC).", "HSE06 DFPT permittivity and Born charges with their ground state (5 atoms, 72 k-points, 864-point k-mesh for the field's response in a reduced basis, 18-point k-mesh for the exact exchange in that response, spin-polarised): 5.6 min on 32 vCPUs (AMD EPYC).", "Together these used 3.1 vCPU-hours."]}}